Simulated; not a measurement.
{"formula": "BaPdPtIn5", "space_group": "Imm2", "property": "optical response and colour of a metal", "method": {"name": "r²SCAN", "program": "dft", "known_error": "In our tests on 21 metals, its reflectance near 633 nm missed the measured one by 4 percentage points in the median, but by 19 to 28 in copper, TiN and AuAl₂, and in an earlier test by 38 in VN."}, "notes": ["The spectrum is that of independent particles, without local fields or spin–orbit coupling. The free electrons' damping isn't calculated, but taken as 0.1 eV. The transitions between bands are smeared by 0.1 eV, and their lifetimes, which would smooth peaks and dips, are left out.", "A reflectance is a flat surface's at normal incidence, and the colour is that of its mirror reflection in daylight. They and ε are means over polarisations. The film is free-standing and has that mean ε, and the sunlight is AM1.5G. The sphere is far smaller than the wavelength, and a value for a range is a mean over photon energy.", "The lowest plasmon is taken as the first energy at which ε₁ rises through zero with an ε₂ under 2, or under 5 if that zero is sharp. The strongest peak of energy loss can lie far higher. Over 8 eV ε₁ often grazes zero, so the plasmon can be many eV wide, and another zero could have counted. Its energy hasn't been tested against measurement."], "values": {"unscreened_plasma_energy_of_free_electrons_eV": 4.48, "least_unscreened_plasma_energy_over_polarisations_eV": 3.88, "polarisation_of_plasmon_and_onset": "along a", "lowest_plasmon_eV": 11.22, "interband_onset_eV": null, "reflectance_percent": {"450 nm": 57, "550 nm": 64, "633 nm": 67, "650 nm": 67}, "permittivity_at_633_nm": {"ε1": -11, "ε2": 19}, "interband_ε2": {"0.5 eV": 36, "0.75 eV": 40, "1 eV": 46, "1.25 eV": 45, "1.5 eV": 37, "2 eV": 18, "3 eV": 9.3, "5 eV": 4.9}, "plasmonic_quality_−ε1/ε2_at_633_nm": 0.59, "colour_CIELAB": {"L*": 84, "a*": -1, "b*": 6, "C*": 6}, "sunlight_absorbed_by_an_opaque_piece_percent": 35, "daylight_through_a_10_nm_film_percent": 26, "width_of_hyperbolic_range_eV": 0.0, "absorption_of_a_small_sphere_in_water_um2_per_um3": {"400 to 700 nm": 20, "700 to 1350 nm": 3.6}, "mean_interband_ε2_from_800_to_2500_nm": 42}, "structure": {"cell": {"a": 4.481, "b": 7.949, "c": 10.988}, "sites": [["Ba", "2a", 0, 0, 0], ["Pd", "2b", 0, 0.5, 0.2342], ["Pt", "2b", 0, 0.5, 0.7594], ["In", "2b", 0, 0.5, 0.9981], ["In", "4d", 0, 0.1943, 0.3408], ["In", "4d", 0, 0.1933, 0.6517]], "relaxed_in": "r²SCAN", "starting_structure": "a calculated one from the Open Quantum Materials Database"}, "ground_state": {"method": "r²SCAN", "program": "dft", "energy_above_hull_meV_per_atom": 1, "magnetic_order": "none"}, "notes_on_the_results": {"notes": ["The free electrons' plasma energy is 4.48 eV (5.1 along a, 3.9 along b and 4.4 along c). The plasmon is given for light polarised along a, where the crystal conducts best. That polarisation's ε₁ first rises through zero at 0.90 eV, but with an ε₂ of 33 that is too damped to count as a plasmon. The lowest zero that is sharp, or has little loss, is the plasmon at 11.22 eV.", "Up to 8 eV, the mean ε₂ of the transitions between bands has a local peak of 45 at 1.1 eV. For light polarised along a, the ε₂ of the transitions between bands is already over 1 at 0.3 eV, the lowest energy that is looked at, so no onset is given. A clear window, in which it stays under 1 just above the plasmon, is looked for only where the plasmon lies under 5 eV.", "At 633 nm, depending on the polarisation, it reflects 68% along a, 62% along b and 70% along c, a contrast of 9 points by the unrounded values.", "The absorption of a small sphere of it in water has no strong, clear peak between 0.5 and 5 eV, but rises to 108 μm² per μm³ by 5 eV. The sphere's plasmon needs ε₁ near −3.5 and a small ε₂.", "From 0.60 eV to 0.89 eV, ε₁ is negative for one polarisation and positive for another, and that is the widest of several such stretches. But to count as hyperbolic it has to be larger in size than ε₂ in both, and no such range is 0.05 eV wide. Within that stretch it comes nearest at 0.80 eV, where ε is −10 + 34i along a, 13 + 51i along b and 6.4 + 51i along c."]}, "run_times": {"this_property": ["r²SCAN single point with independent-particle optics (8 atoms, 288 k-points, 72-point k-mesh for the optics, 127 bands, k·p interpolation between the k-points): 1.8 min on 4 vCPUs (AMD EPYC)."]}}